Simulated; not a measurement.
{"formula": "SrAuSn2", "space_group": "Cmcm", "property": "optical response and colour of a metal", "method": {"name": "r²SCAN", "program": "dft", "known_error": "In our tests on 21 metals, its reflectance near 633 nm missed the measured one by 4 percentage points in the median, but by 19 to 28 in copper, TiN and AuAl₂, and in an earlier test by 38 in VN."}, "notes": ["The spectrum is that of independent particles, without local fields or spin–orbit coupling. The free electrons' damping isn't calculated, but taken as 0.1 eV. The transitions between bands are smeared by 0.1 eV, and their lifetimes, which would smooth peaks and dips, are left out.", "A reflectance is a flat surface's at normal incidence, and the colour is that of its mirror reflection in daylight. They and ε are means over polarisations. The film is free-standing and has that mean ε, and the sunlight is AM1.5G. The sphere is far smaller than the wavelength, and a value for a range is a mean over photon energy. The dip is the lowest clear local minimum from 390 to 750 nm, and its place is only rough.", "r²SCAN puts the filled d bands of Au too high, so any transitions from them begin too low, in a true metal by some tenths of an eV.", "The lowest plasmon is taken as the first energy at which ε₁ rises through zero with an ε₂ under 2, or under 5 if that zero is sharp. The strongest peak of energy loss can lie far higher. Over 8 eV ε₁ often grazes zero, so the plasmon can be many eV wide, and another zero could have counted. Its energy hasn't been tested against measurement.", "The remaining notes are on the crystal's structure and ground state.", "r²SCAN puts grey tin, the reference for Sn, about 0.1 eV per atom too far below white tin, the metal (against the real difference in Mehl et al., arXiv:2010.07168). So a metal's formation energy can be about 0.1 eV too high for each Sn atom, as our fit to measured intermetallics also finds, with a wide scatter. That changes its energy above the hull only where elemental Sn is a competing phase."], "values": {"unscreened_plasma_energy_of_free_electrons_eV": 4.49, "least_unscreened_plasma_energy_over_polarisations_eV": 2.29, "polarisation_of_plasmon_and_onset": "along c", "lowest_plasmon_eV": 11.84, "interband_onset_eV": null, "reflectance_percent": {"450 nm": 49, "550 nm": 44, "633 nm": 47, "650 nm": 48}, "permittivity_at_633_nm": {"ε1": 0.97, "ε2": 14}, "dip_in_reflectance": {"wavelength_nm": 560, "reflectance_percent": 44}, "interband_ε2": {"0.5 eV": 34, "0.75 eV": 24, "1 eV": 16, "1.25 eV": 21, "1.5 eV": 19, "2 eV": 13, "3 eV": 14, "5 eV": 5.0}, "colour_CIELAB": {"L*": 73, "a*": 2, "b*": -4, "C*": 5}, "sunlight_absorbed_by_an_opaque_piece_percent": 44, "daylight_through_a_10_nm_film_percent": 30, "width_of_hyperbolic_range_eV": 0.0, "absorption_of_a_small_sphere_in_water_um2_per_um3": {"400 to 700 nm": 17, "700 to 1350 nm": 7.2}, "mean_interband_ε2_from_800_to_2500_nm": 21}, "structure": {"cell": {"a": 4.701, "b": 20.276, "c": 4.641}, "sites": [["Sr", "4c", 0, 0.1071, 0.25], ["Au", "4c", 0, 0.3286, 0.25], ["Sn", "4c", 0, 0.4605, 0.25], ["Sn", "4c", 0, 0.7504, 0.25]], "relaxed_in": "r²SCAN", "starting_structure": "a calculated one from the Materials Cloud three-dimensional crystals database, as copied in the data set Massive Atomic Diversity"}, "ground_state": {"method": "r²SCAN", "program": "dft", "energy_above_hull_meV_per_atom": 10, "magnetic_order": "none"}, "notes_on_the_results": {"notes": ["The free electrons' plasma energy is 4.49 eV (5.2 along a, 2.3 along b and 5.3 along c). The plasmon is given for light polarised along c, where the crystal conducts best. That polarisation's ε₁ first rises through zero at 1.92 eV, but with an ε₂ of 12 that is too damped to count as a plasmon. The lowest zero that is sharp, or has little loss, is the plasmon at 11.84 eV.", "Up to 8 eV, the mean ε₂ of the transitions between bands has local peaks of 22 at 1.4 eV and 17 at 2.5 eV. For light polarised along c, the ε₂ of the transitions between bands is already over 1 at 0.3 eV, the lowest energy that is looked at, so no onset is given. A clear window, in which it stays under 1 just above the plasmon, is looked for only where the plasmon lies under 5 eV.", "At 633 nm, by axis, ε is −2.1 + 8.5i along a, 4.2 + 21i along b and 0.84 + 12i along c. Depending on the polarisation, it reflects 46% along a, 51% along b and 44% along c, a contrast of 7 points.", "The absorption of a small sphere of it in water has no strong, clear peak between 0.5 and 5 eV, but rises to 100 μm² per μm³ by 5 eV. The sphere's plasmon needs ε₁ near −3.5 and a small ε₂.", "From 0.3 eV, the lowest energy that is looked at, to 2.13 eV, ε₁ is negative for one polarisation and positive for another, and that is the widest of several such stretches. But to count as hyperbolic it has to be larger in size than ε₂ in both, and no such range is 0.05 eV wide. Within that stretch it comes nearest at 1.14 eV, where ε is −5.5 + 11i along a, 8.6 + 19i along b and −5.0 + 21i along c."]}, "run_times": {"this_property": ["r²SCAN single point with independent-particle optics (8 atoms, 270 k-points, 71 empty bands): 16 min on 4 vCPUs (AMD EPYC)."]}}